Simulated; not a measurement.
{"formula": "Cs3ZnH5", "space_group": "I4/mcm", "property": "point defect", "of": {"defect": "Gd on Zn's site"}, "method": {"name": "r²SCAN supercell at one k-point, searched from several starting structures in PBEsol, corrected for its size, and set against HSE06's band edges, with the 4f electrons of Gd held in the core, as many as Gd³⁺ has", "program": "VASP 6.6.1, with our DFT code for the band edges and the permittivity, and pydefect 0.10.1 for the correction", "known_error": "This sort of defect wasn't checked systematically, but donors' levels deeper than 0.1 eV were 0.4 eV from measured ones on average, and anion vacancies' 0.6 eV; any level at which the 4f shell of Gd gains or loses an electron is missing, and so is any charge that needs one; formation energies were 0.5 eV off for Schottky and Frenkel pairs, nearly all in halides, and a like calculation of neutral oxygen vacancies was 0.8 eV off."}, "notes": ["Charges from +1 to −3 were calculated, in a supercell of 72 atoms whose images lie 11.7 Å apart. There, at one mean-value k-point, away from Γ, VASP relaxed 22 defect structures with PBEsol, and then, with r²SCAN, the best at each charge that the defect held. A relaxation stops, often at its first step in the second functional, once it is predicted to gain under 4 meV more in the first or 8 meV in the second, and that gain is counted. One that runs out of steps may have up to 50 meV left. The size correction (after Kumagai and Oba) uses a static permittivity of 8.0 to 8.6 by axis.", "Each charge's spin was chosen at a k-point that splits degenerate levels, and in PBEsol unless another came close there, so a higher one may be the true one. Only the nearest neighbours are listed, so longer bonds may be left out. HSE06 often makes so wide a gap too narrow, by a few tenths of an eV or, in the widest, by over 2 eV, so levels may lie further from one edge or both than is given, and one just inside the true gap may be missed. The edges' error also passes into the formation energies of charged states, and of those with a shallow or localised carrier.", "The remaining notes are on the crystal's structure and ground state.", "The gap in r²SCAN is typically 20 to 30% too narrow, by our tests."], "caution": "Some of these results are doubtful; see the notes after them.", "values": {"host_band_gap_eV": 3.71, "stable_charges": [1, 0, -1], "transition_levels": [{"charges": "+1/0", "above_valence_band_eV": 2.02, "below_conduction_band_eV": 1.69}, {"charges": "0/-1", "above_valence_band_eV": 3.21, "below_conduction_band_eV": 0.5}], "formation_energy_with_fermi_level_at_valence_band_top_eV": {"+1": 0.44, "0": 2.45, "-1": 5.66, "-2": 9.65}, "formation_energy_with_fermi_level_in_mid_gap_eV": 2.29, "growth_for_these_energies": {"chemical_potentials_from_elements_at_0_K_eV": {"Gd": -1.18, "Zn": -0.31}, "in_equilibrium_with": ["elemental Cs", "solid Cs₂ZnH₄ from the Materials Project", "solid GdH₂ from the Materials Project"]}, "unpaired_electrons_outside_4f_shells": {"+1": 0, "0": 1, "-1": null}, "capture_of_a_carrier": {"charge_before": 0, "captures": "hole", "zero_phonon_line_eV": 2.01, "relaxation_energy_eV": 0.76, "mean_phonon_energy_meV": 91, "huang_rhys_factor": null, "classical_barrier_to_nonradiative_capture_eV": 0.52, "emission_peak_if_radiative_eV": 1.26, "emission_width_at_300_K_eV": 0.64}}, "structure": {"cell": {"a": 8.246, "c": 12.206}, "sites": [["Cs", "4a", 0, 0, 0.25], ["Cs", "8h", 0.1781, 0.6781, 0], ["Zn", "4b", 0, 0.5, 0.25], ["H", "4c", 0, 0, 0], ["H", "16l", 0.1149, 0.6149, 0.3297]], "relaxed_in": "r²SCAN", "starting_structure": "a calculated one from the Materials Project"}, "ground_state": {"method": "r²SCAN", "program": "our DFT code", "energy_above_hull_meV_per_atom": 0, "magnetic_order": "none"}, "notes_on_the_results": {"notes": ["Aligned by the mean electrostatic potential, HSE06's valence-band top lies 0.46 eV below r²SCAN's, and its conduction-band bottom 0.15 eV above r²SCAN's, whose gap is 3.10 eV with the supercell's settings. Unless it is said below, a deep level stays put while those edges move, so its depth changes by that edge's shift.", "At a charge of +1, it has 4 H at 2.04 Å, where Zn had 4 H at 1.66 Å. At a charge of 0, with one unpaired electron and 90% of the atoms' spin on one Gd, it has 4 H at 2.11 Å, where Zn had 4 H at 1.66 Å. At a charge of −1, with two unpaired electrons and 83% of the atoms' spin on one Gd, it has 4 H at 2.15 Å, where Zn had 4 H at 1.66 Å.", "By these energies the crystal can't form from H₂ at 1000 K and 1 bar (−0.71 eV for H), so the growth that needs the least of that gas is taken, whether or not it is the best.", "At a charge of 0 the defect can capture a hole from the valence-band top, which frees 2.01 eV. The atoms then move, by 5.6 amu^½ Å in mass-weighted distance, and give 0.76 eV to phonons, so the emission peaks at 1.26 eV. Of that relaxation, 0.32 eV is the correction for the cell's size, mostly for the ions' polarisation beyond it. The motion and its forces are only those within the cell. By the forces that set off that motion, the phonons' mean energy is 91 meV, and so the Huang–Rhys factor is 8.3. That makes the band 0.62 eV wide at half its height in the cold, and 0.64 eV at 300 K. The two states' parabolas cross 0.52 eV up, which is the classical barrier to capture without light. Any error in HSE06's gap passes into these energies. Stiff modes rule the phonons' mean energy, and far softer ones the atoms' motion, so that Huang–Rhys factor can't be trusted. This isn't the light of a transition within Gd's own d or f shells, which wasn't calculated. In our tests in GaN, this method's emission peaks were 0.15 to 0.9 eV too low.", "The spin isn't settled, since with no unpaired electrons the charge of −1 lies only about 0.14 eV higher than with two. The 4f electrons of Gd are held in the core, so any band edge, level or trapping that they would bring is left out.", "With the Fermi level at the valence-band top, the formation energy is 14.10 eV at a charge of −3. By these runs that charge is never stable, and in a larger cell the defect may not keep it.", "The supercell's shape and volume were held, and the strain around this Gd reaches its images, so the formation energies may be too high or too low."]}, "run_times": {"this_property": ["Our DFT code, r²SCAN single point (18 atoms, 3×3×3 k-mesh): 7 s on 4 vCPUs (AMD EPYC).", "Our DFT code, HSE06 single point (18 atoms, 16 k-points): 36 s on 16 vCPUs (AMD EPYC).", "Our DFT code, r²SCAN single point with band energies (18 atoms, 75 k-points, bands at 4 k-points): 10 s on 4 vCPUs (AMD EPYC).", "Our DFT code, r²SCAN DFPT Γ-point phonons, permittivity and Born charges with their ground state (18 atoms, 3×3×3 k-mesh, further k-points of its own for the field's response): 28 s on 16 vCPUs (AMD EPYC).", "pydefect, finite-size charge corrections, 27 runs: 2 to 3 s each on 4 vCPUs, summing to 61 s.", "Its runs, timed or not, include those on the perfect crystal, and any on an element, but not those behind its hull of competing phases."]}}